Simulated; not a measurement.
{"formula": "Ba13Bi11O36", "space_group": "P-1", "property": "orbital make-up of the electronic states", "method": {"name": "r²SCAN, with Löwdin's projections of the states", "program": "our DFT code", "known_error": "In our tests on 61 crystals, our DFT code and VASP agreed within 0.05 eV on a centre and 1 point on a share nine times in ten, but another choice of orbitals often changes a share by 10 to 60% of itself, and typically moves a centre by 0.1 eV, or by 0.3 for an early metal's d and 0.7 for a metal's p."}, "notes": ["Our DFT code projects the states on free atoms' orbitals, made orthogonal by Löwdin's method, and our own script averages over energy, so counts and shares are approximate.", "A shell's centre is the mean energy of the middle 80% of its filled states, over all its element's atoms, and its marks are the means around their 10% and 90% points. Its count includes its share of the bonds, so a formally empty shell has one too.", "What a shell has below the lowest energy that is counted, as in the 2s bands of N, O and F, is left out, so its count can be short.", "Energies are from the Fermi level, and states are counted down to −12 eV, or −17 for Ba 5p and Bi 6s. A shell may have gaps between its marks, so its centre is a mean and needn't be a level. Weight in a distant band can pull a mark far out, and the centre too.", "Densities of states are of both spins, and are converged to about 5%, except beside narrow peaks and in dips. Those at the Fermi level are averaged over about 0.1 eV, so beside a steep edge they take in its tail.", "The rest of the states lies in shells that aren't named, such as most elements' outer s, or in no orbital, as between the atoms. Most metals' empty p shells aren't projected on, so their neighbours' counts and shares take in part of that weight.", "The empty d shell of Ba is projected on for the shares, and not for the counts.", "The d shell of Ba is wide enough to take in part of the neighbours' states, so its weight at the Fermi level can be too high.", "These states are calculated without spin–orbit coupling, which would split Ba 5p and Bi 6p."], "caution": "The crystal's structure or ground state is in some doubt; see the notes after the results.", "values": {"filled_shells": {"Ba 5p": {"electrons_per_atom": 5.9, "centre_eV": -11.83, "lower_mark_eV": -12.0, "upper_mark_eV": -10.8}, "Bi 6s": {"electrons_per_atom": 1.3, "centre_eV": -9.02, "lower_mark_eV": -11.2, "upper_mark_eV": -1.8}, "Bi 6p": {"electrons_per_atom": 1.2, "centre_eV": -4.62, "lower_mark_eV": -6.7, "upper_mark_eV": -2.8}, "O 2p": {"electrons_per_atom": 5.1, "centre_eV": -2.69, "lower_mark_eV": -5.6, "upper_mark_eV": -1.6}}, "states_at_the_fermi_level_per_eV_per_atom": 0.13, "mean_states_per_eV_per_atom_in_ranges_from_the_fermi_level": {"−1.5 to 0 eV": 0.15, "−0.3 to 0 eV": 0.14, "0 to 0.3 eV": 0.054, "0 to 1.5 eV": 0.062}, "shares_at_the_fermi_level_percent": {"O 2p": 70, "Bi 6s": 22, "Bi 6p": 2, "Ba 5d": 1, "the rest": 4}, "states_at_the_fermi_level_per_eV_per_atom_of_its_element": {"Ba 5d": 0.007, "Bi 6s": 0.16, "Bi 6p": 0.017, "O 2p": 0.15}}, "structure": {"cell": {"a": 10.69, "b": 10.795, "c": 10.73, "alpha": 59.56, "beta": 70.15, "gamma": 80.05}, "sites": [["Ba", "1a", 0, 0, 0], ["Ba", "2i", 0.1238, 0.6632, 0.2953], ["Ba", "2i", 0.1256, 0.337, 0.9496], ["Ba", "2i", 0.1228, 0.9909, 0.6239], ["Ba", "2i", 0.3727, 0.6668, 0.5449], ["Ba", "2i", 0.3785, 0.3375, 0.2068], ["Ba", "2i", 0.3777, 0.0047, 0.8738], ["Bi", "1f", 0.5, 0, 0.5], ["Bi", "2i", 0.0049, 0.3345, 0.3315], ["Bi", "2i", 0.2537, 0.0024, 0.2509], ["Bi", "2i", 0.2534, 0.3358, 0.576], ["Bi", "2i", 0.2502, 0.6615, 0.919], ["Bi", "2i", 0.4989, 0.6693, 0.1648], ["O", "2i", 0.1115, 0.4738, 0.646], ["O", "2i", 0.1443, 0.6831, 0.7704], ["O", "2i", 0.1259, 0.8246, 0.4285], ["O", "2i", 0.137, 0.4699, 0.0968], ["O", "2i", 0.1512, 0.3713, 0.4194], ["O", "2i", 0.1169, 0.1392, 0.3255], ["O", "2i", 0.1383, 0.1582, 0.7362], ["O", "2i", 0.1089, 0.7769, 0.0011], ["O", "2i", 0.1617, 0.0426, 0.0954], ["O", "2i", 0.3885, 0.5284, 0.8457], ["O", "2i", 0.363, 0.8515, 0.7399], ["O", "2i", 0.3704, 0.5205, 0.4021], ["O", "2i", 0.3538, 0.3099, 0.7306], ["O", "2i", 0.3893, 0.8597, 0.1847], ["O", "2i", 0.3542, 0.9693, 0.4053], ["O", "2i", 0.3571, 0.6361, 0.0673], ["O", "2i", 0.3982, 0.206, 0.5003], ["O", "2i", 0.3883, 0.175, 0.0792]], "relaxed_in": "r²SCAN", "starting_structure": "a calculated one from the Materials Project"}, "ground_state": {"method": "r²SCAN", "program": "our DFT code", "energy_above_hull_meV_per_atom": 2, "magnetic_order": "none"}, "notes_on_the_results": {"notes": ["Within 1.5 eV of the Fermi level the density of states, per eV and atom and averaged over about 0.1 eV, is highest (0.74) at the lower end of that range. Unaveraged, it is under 0.002, as in a gap or a very light band, from about +0.17 to +0.87 eV.", "The remaining notes are on the crystal's structure and ground state.", "The ground state's Fermi level lies about 0.2 eV below a gap of about 0.7 eV, with 1 hole between them for every 60 atoms.", "By the formula's charges, its Bi has a partly filled s shell, so in the real crystal those ions may split into two valences and open a gap. In our tests BaBiO₃, SrBiO₃ and BiO₂ were metals with one Bi site, but had gaps in lower forms with two."]}, "run_times": {"this_property": ["Our DFT code, r²SCAN single point with density of states, 2 runs (60 atoms, 4×4×4 k-mesh, 392-point k-mesh for the density of states): 15 to 18 min each on 16 vCPUs (AMD EPYC).", "Of these, the runs added for the analysis of the shells (methods run: r²SCAN) used 4.7 vCPU-hours.", "Of these, the runs added for the analysis of the Fermi level (methods run: r²SCAN) used 3.9 vCPU-hours.", "A calculation may also rest on runs that weren't added for it."]}}